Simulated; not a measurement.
{"formula": "La2SbAs", "space_group": "R-3m", "property": "band gap", "method": {"name": "HSE06, without phonons or spin–orbit coupling, but for the values that name the coupling", "program": "dft", "known_error": "In our tests HSE06 closed several narrow gaps, of up to 0.3 eV, and an optical one of 0.75 eV. A zero can also be false where the real crystal has a lower symmetry."}, "structure": {"cell": {"a": 4.482, "c": 22.098}, "sites": [["La", "6c", 0, 0, 0.2451], ["Sb", "3a", 0, 0, 0], ["As", "3b", 0, 0, 0.5]], "relaxed_in": "r²SCAN+rVV10", "starting_structure": "a calculated one from the Alexandria database"}, "values": {"band_gap_eV": 0.0, "band_gap_with_spin_orbit_eV": 0.0}, "ground_state": {"method": "r²SCAN+rVV10", "program": "dft", "energy_above_hull_meV_per_atom": 16, "band_gap_eV": 0.0, "band_gap_with_spin_orbit_eV": 0.0, "magnetic_order": "none"}, "notes_on_the_results": {"notes": ["The valence and conduction bands overlap, by at least 0.31 eV.", "When HSE06 is made self-consistent with spin–orbit coupling, any gap is still under 0.05 eV."]}, "run_times": {"this_property": ["HSE06 single point (4 atoms, 108 k-points): 10 s on 16 vCPUs (AMD EPYC).", "HSE06+SOC single point (4 atoms, 108 k-points): 49 s on 16 vCPUs (AMD EPYC).", "Together these used 16 vCPU-minutes."]}}